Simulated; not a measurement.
{"formula": "RbFe(SO4)2", "space_group": "P-3", "property": "phonon spectrum", "method": {"name": "harmonic phonons by finite displacements in r²SCAN+U", "program": "The DFT code for the forces and phonopy 4.13 for the interpolation, with our own scripts for the force constants and sums", "known_error": "In our tests of r²SCAN on magnetic insulators, mostly with a U, the highest optical frequency at Γ, without any longitudinal shift, was typically 1% from the measured one and at worst 35% (17 crystals), and the entropy, which lacks the spins' part, up to 22% too low (4)."}, "notes": ["The force constants are from frozen waves at 8 distinct wavevectors, on a superlattice that is at least 9 Å across.", "Its magnetic state has less symmetry than its space group, as has any distortion that comes with it, which can split modes, and where it makes two kinds of one named point, the softer is listed.", "The LO–TO splitting is from Born charges and ε∞ found by perturbation theory with PBEsol+U, on the crystal as relaxed in PBEsol+U, with a U of 3.5 eV on Fe, so the longitudinal modes and the highest frequency are less sure than the rest.", "On a superlattice under 10 Å across the displacements may be off by 5% or more, since it has few of the long waves on which they rest.", "The sums over the modes are given whether or not the crystal survives to each temperature, and leave out anharmonicity, thermal expansion and the spins' part.", "An instability between the calculated wavevectors could be missed, as could a weak one to a uniform strain.", "The Debye temperature is that of a Debye spectrum with the same mean frequency, and can lie far from the usual one, which rests on the sound waves.", "The dispersion's lines are in the reciprocal axes of the conventional cell, and run from Γ up to the wave that doubles the primitive cell. A point with * is interpolated, which is least sure for the lowest branches, and can make a real mode imaginary. At ζ = 0 the longitudinal modes have their shift for that direction. On a superlattice under 10 Å across, a low mode with * can be off by half or more, as one was in our test of HfVGe. The moments make some equivalent directions unlike. Each line is only one of those, and its indices don't say which.", "The remaining notes are on the crystal's structure and ground state.", "In our tests on oxides, the gap in r²SCAN with a U missed measured ones by 0.5 eV on average, and was about as often too wide as too narrow.", "r²SCAN+U can choose the wrong magnetic order, or give one to a crystal that really has none."], "values": {"has_imaginary_modes": false, "highest_frequency_cm-1": 1274, "optical_frequencies_at_gamma_cm-1": [73, 73, 73, 109, 109, 143, 144, 183, 183, 185, 211, 245, 246, 306, 376, 435, 436, 450, 450, 565, 578, 628, 628, 641, 641, 1020, 1027, 1027, 1030, 1030, 1033, 1194, 1273], "frequencies_at_zone_boundary_cm-1": {"A": [42, 42, 47, 56, 56, 84, 110, 110, 145, 146, 181, 181, 187, 217, 246, 247, 306, 401, 436, 436, 449, 450, 578, 578, 628, 628, 641, 641, 1027, 1027, 1029, 1030, 1030, 1033, 1272, 1273], "M": [48, 62, 78, 94, 104, 116, 135, 142, 144, 156, 186, 194, 194, 231, 248, 255, 268, 361, 436, 440, 448, 453, 564, 568, 630, 644, 644, 650, 1013, 1017, 1032, 1045, 1060, 1184, 1213, 1214], "L": [57, 65, 81, 87, 101, 117, 134, 139, 145, 160, 186, 194, 194, 228, 247, 256, 270, 358, 436, 442, 446, 456, 564, 567, 629, 641, 645, 651, 1014, 1016, 1032, 1045, 1061, 1177, 1208, 1221]}, "dispersion_cm-1": {"(ζ, 0, 0)": {"ζ = 0": [0, 0, 0, 73, 73, 76, 109, 109, 144, 146, 183, 183, 185, 211, 245, 306, 328, 376, 435, 446, 450, 450, 565, 578, 628, 628, 641, 648, 1020, 1027, 1027, 1030, 1033, 1167, 1194, 1273], "ζ = 1/4*": [48, 52, 62, 76, 86, 109, 118, 129, 145, 153, 170, 189, 197, 209, 249, 273, 324, 353, 437, 442, 448, 452, 561, 574, 625, 637, 648, 651, 1014, 1022, 1028, 1042, 1048, 1176, 1197, 1250], "ζ = 1/2": [48, 62, 78, 94, 104, 116, 135, 142, 144, 156, 186, 194, 194, 231, 248, 255, 268, 361, 436, 440, 448, 453, 564, 568, 630, 644, 644, 650, 1013, 1017, 1032, 1045, 1060, 1184, 1213, 1214]}, "(ζ, ζ, 0)": {"ζ = 0": [0, 0, 0, 73, 73, 76, 109, 109, 144, 146, 183, 183, 185, 211, 245, 306, 328, 376, 435, 446, 450, 450, 565, 578, 628, 628, 641, 648, 1020, 1027, 1027, 1030, 1033, 1167, 1194, 1273], "ζ = 1/3*": [47, 79, 79, 93, 128, 128, 143, 143, 165, 166, 167, 172, 209, 209, 227, 254, 321, 322, 438, 442, 442, 454, 565, 565, 633, 644, 645, 645, 1014, 1014, 1046, 1055, 1055, 1181, 1207, 1207], "ζ = 1/2": [48, 62, 78, 94, 104, 116, 135, 142, 144, 156, 186, 194, 194, 231, 248, 255, 268, 361, 436, 440, 448, 453, 564, 568, 630, 644, 644, 650, 1013, 1017, 1032, 1045, 1060, 1184, 1213, 1214]}, "(0, 0, ζ)": {"ζ = 0": [0, 0, 0, 73, 73, 101, 109, 109, 143, 144, 183, 183, 185, 215, 245, 246, 306, 399, 435, 436, 450, 450, 576, 578, 628, 628, 641, 641, 1027, 1027, 1027, 1030, 1030, 1033, 1266, 1273], "ζ = 1/4*": [25, 25, 30, 67, 67, 94, 110, 110, 144, 145, 182, 182, 186, 216, 245, 246, 306, 400, 435, 436, 449, 450, 577, 578, 628, 628, 641, 641, 1027, 1027, 1028, 1030, 1030, 1033, 1268, 1274], "ζ = 1/2": [42, 42, 47, 56, 56, 84, 110, 110, 145, 146, 181, 181, 187, 217, 246, 247, 306, 401, 436, 436, 449, 450, 578, 578, 628, 628, 641, 641, 1027, 1027, 1029, 1030, 1030, 1033, 1272, 1273]}}, "density_of_states": {"bin_width_cm-1": 100, "percent_of_modes": [13, 22, 10, 5, 11, 6, 11, 0, 0, 0, 14, 3, 5]}, "mean_frequency_cm-1": 479, "mean_frequency_by_element_cm-1": {"Rb": 72, "Fe": 243, "S": 682, "O": 508}, "debye_temperature_of_the_mean_frequency_K": 918, "widest_gap_cm-1": 354, "branch_groups": [{"branches": 18, "range_cm-1": [0, 401], "kinetic_energy_percent": {"O": 57, "Rb": 17, "Fe": 16, "S": 11}}, {"branches": 4, "range_cm-1": [435, 456], "kinetic_energy_percent": {"O": 98}}, {"branches": 2, "range_cm-1": [560, 579], "kinetic_energy_percent": {"O": 77, "S": 22}}, {"branches": 4, "range_cm-1": [623, 658], "kinetic_energy_percent": {"O": 72, "S": 26}}, {"branches": 6, "range_cm-1": [1012, 1184], "kinetic_energy_percent": {"O": 72, "S": 28}}, {"branches": 2, "range_cm-1": [1194, 1274], "kinetic_energy_percent": {"O": 57, "S": 43}}], "zero_point_energy_meV_per_atom": 89.0, "vibrational_free_energy_meV_per_atom": {"50 K": 89, "100 K": 86, "200 K": 76, "298 K": 59, "600 K": -25, "1000 K": -188}, "vibrational_entropy_J_per_K_mol_atoms": {"50 K": 2.1, "100 K": 6.3, "200 K": 13.7, "298 K": 19.7, "600 K": 33.1, "1000 K": 44.6}, "isochoric_heat_capacity_J_per_K_mol_atoms": {"50 K": 4.0, "100 K": 8.2, "200 K": 13.3, "298 K": 16.5, "600 K": 21.5, "1000 K": 23.5}, "isochoric_specific_heat_at_298_K_J_per_g_K": 0.594, "mean_on_site_force_constant_N_per_m": {"Rb": 30, "Fe": 252, "S": 1211, "O": 364}, "rms_displacement_along_one_axis_at_298_K_Å": {"Rb": 0.145, "Fe": 0.089, "S": 0.087, "O": 0.117}, "rms_displacement_along_one_axis_at_0_K_Å": {"Rb": 0.055, "Fe": 0.042, "S": 0.042, "O": 0.063}, "rms_displacement_by_axis_at_298_K_Å": {"Rb": {"c": 0.165, "perpendicular to c": 0.134}, "Fe": {"c": 0.103, "perpendicular to c": 0.081}, "S": {"c": 0.098, "perpendicular to c": 0.081}, "O": {"c": 0.13, "perpendicular to c": 0.109}}}, "structure": {"cell": {"a": 4.871, "c": 8.328}, "sites": [["Rb", "1a", 0, 0, 0], ["Fe", "1b", 0, 0, 0.5], ["S", "2d", "1/3", "2/3", 0.2964], ["O", "2d", "1/3", "2/3", 0.1222], ["O", "6g", 0.0703, 0.36, 0.3569]], "relaxed_in": "r²SCAN+U (U = 2.5 eV on Fe)", "starting_structure": "a calculated one from the Materials Cloud three-dimensional crystals database, as copied in the data set Massive Atomic Diversity"}, "ground_state": {"method": "r²SCAN+U", "program": "dft", "energy_above_hull_meV_per_atom": 0, "magnetic_order": "antiferromagnetic"}, "notes_on_the_results": {"notes": ["The optical frequencies at Γ are without the shift of the longitudinal modes, which takes none above the highest.", "The zone's boundary is listed only where a wave doubles the cell. The softest mode there has 52% of its kinetic energy on O, 24% on S and 24% on Fe, and moves the atoms mostly perpendicular to c.", "The forces are those of its calculated antiferromagnetic order at 0 K."]}, "run_times": {"this_property": ["r²SCAN+U single point, 178 runs (spin-polarised): from 16 s (24 atoms, 72 k-points) to 81 s (48 atoms, 36 k-points) on 16 vCPUs, summing to 2.4 h.", "PBEsol+U single point (24 atoms, 24 k-points, spin-polarised): 19 s on 4 vCPUs (AMD EPYC).", "PBEsol+U single point (24 atoms, 128 k-points, spin-polarised): 14 s on 16 vCPUs (AMD EPYC).", "PBEsol+U relaxation (24 atoms, 24 k-points, spin-polarised, 6 steps): 14 s on 16 vCPUs (AMD EPYC).", "PBEsol+U single point with band energies, 2 runs (24 atoms, 128 k-points, spin-polarised): 19 s (bands at 14 k-points) and 28 s (bands at 110 k-points) on 16 vCPUs (AMD EPYC).", "PBEsol+U DFPT permittivity and Born charges with their ground state (24 atoms, 48 k-points, further k-points of its own for the field's response, spin-polarised): 50 s on 16 vCPUs (AMD EPYC).", "phonopy, phonon spectrum and thermal properties from given force constants (12 atoms): 7 s on 4 vCPUs (AMD EPYC).", "phonopy, phonon density of states from given force constants (12 atoms): 4 s on 4 vCPUs (AMD EPYC).", "phonopy, phonon dispersion from given force constants (12 atoms): 2 s on 4 vCPUs (AMD EPYC).", "Together these used 39 vCPU-hours."]}}